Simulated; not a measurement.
{"formula": "MgMoTeO6", "space_group": "P2_12_12", "property": "large polarons", "method": {"name": "r²SCAN+rVV10, by Fröhlich's model and Feynman's solution of it, from the band masses, the Born charges and the vibrations at Γ, with the response to a field in r²SCAN", "program": "dft", "known_error": "In our tests on six simple semiconductors and halides, the electrons' coupling lay within 20% of the value that follows from measurements in five (listed by Devreese, arXiv:cond-mat/0004497) and was half of it in CuCl (whose measured phonon we took from memory), and holes, edges of d or f bands and compounds of Pb, Bi or Po weren't tested."}, "notes": ["Spin–orbit coupling is left out. Where an edge is made of the levels of Te, other than s levels, it can change that carrier's mass severalfold, and the other values change with the mass.", "Masses are in electron masses, at the polar phonons' energy from each band edge, and α is the Fröhlich coupling. The model leaves out short-range forces, which can trap a carrier whatever its α.", "Here k is in the reciprocal vectors of the cell that is given.", "The remaining notes are on the crystal's structure and ground state.", "In a wide-gap oxide of Ti, V, Nb, Ta, Mo or W, the gap in r²SCAN+rVV10 is typically 0 to 15% below the measured edge of absorption, by our tests."], "values": {"electron_frohlich_coupling": 3.6, "electron_polaron_binding_meV": 245, "electron_polaron_mass_m_e": 5.3, "hole_frohlich_coupling": 6.43, "hole_polaron_binding_meV": null, "hole_polaron_mass_m_e": null, "mean_longitudinal_polar_phonon_meV": 65}, "structure": {"cell": {"a": 5.02, "b": 5.255, "c": 8.816}, "sites": [["Mg", "2a", 0, 0, 0.0317], ["Mo", "2b", 0, 0.5, 0.6889], ["Te", "2b", 0, 0.5, 0.2465], ["O", "4c", 0.1492, 0.2831, 0.5721], ["O", "4c", 0.2233, 0.671, 0.1065], ["O", "4c", 0.2346, 0.1733, 0.2068]], "relaxed_in": "r²SCAN+rVV10", "starting_structure": "a measured one from the Crystallography Open Database"}, "ground_state": {"method": "r²SCAN+rVV10", "program": "dft", "energy_above_hull_meV_per_atom": 11, "magnetic_order": "none"}, "notes_on_the_results": {"notes": ["ε∞ is 4.23 and ε₀ is 14.4, and 1/ε∞ − 1/ε₀, as a mean over directions, is 0.162. The longitudinal polar modes that screen most lie between 33 and 118 meV. One mean stands for them only roughly.", "Electrons, at a point near k = (0.47, 0.02, 0.5): the conductivity mass is 1.8, and α uses ⟨√m⟩² = 2.2, over 2 bands. Summed over the polar modes, α is 3.60, and with a mean phonon of 65 meV the length √(ħ/2mω) is 5.1 Å. The polaron is bound by 245 meV, and its mass is 5.3. With the band's anisotropy, the coupling adds to the polaron's mass, to first order, as α = 4.62 would in a round band. The bands' mixing, which is left out, would make the polaron heavier. By direction and band, the masses run from about 0.70 to 17 or more, so one mass stands for them only roughly. So heavy a carrier, with so short a length, may really be a small polaron, which this model doesn't describe. Another valley at a point near k = (0, 0.48, 0.5), 0.11 eV further from the gap, is left out.", "Holes, at a point near k = (0.36, 0.38, 0.5): the conductivity mass is 5.2, and α uses ⟨√m⟩² = 7.0. Summed over the polar modes, α is 6.43, and with a mean phonon of 65 meV the length √(ħ/2mω) is 2.9 Å. The polaron is bound by 477 meV, and its mass is 73. With the band's anisotropy, the coupling adds to the polaron's mass, to first order, as α = 8.21 would in a round band. By direction and band, the masses run from about 3.0 to 24 or more, so one mass stands for them only roughly. The polaron's binding and mass count as no value, since so strongly coupled a carrier may well trap itself and hop, which a large polaron's model doesn't describe.", "Each band within 0.12 eV of an edge is calculated out to 0.4 Å⁻¹ from it, and interpolated smoothly between the calculated directions. The conductivity mass is from the carriers' mean squared speed in those bands, by Boltzmann's weights. Their kT is set to two fifths of the phonons' energy, so that a parabolic band's current would be carried at that energy.", "For the coupling and the range of masses, a band is taken as a parabola in each direction, which understates α and the polaron's mass where it flattens further out. Where it doesn't reach the phonons' energy, the parabola is fitted where it comes nearest to that, and is rough. In the coupling, a split-off band counts by its Boltzmann factor at 300 K, or is left out if it's over 0.04 eV away and flat in some direction. A polaron's mass is the conductivity mass times the factor that Feynman's whole solution gives for the ellipsoid that best fits its band."]}, "run_times": {"this_property": ["r²SCAN+rVV10 finite-difference Γ-point phonons with their ground state (18 atoms, 48 k-points): 95 s on 16 vCPUs (AMD EPYC).", "r²SCAN DFPT permittivity and Born charges with their ground state (18 atoms, 48 k-points, further k-points of its own for the field's response): 19 s on 16 vCPUs (AMD EPYC).", "r²SCAN+rVV10 single point with band energies, 2 runs (18 atoms, 48 k-points, bands at 197 k-points): 19 to 23 s each on 16 vCPUs (AMD EPYC).", "r²SCAN+rVV10 single point with band energies, 5 runs (18 atoms, 48 k-points): from 11 s (bands at 1 k-point) to 18 s (bands at 22 k-points) on 4 vCPUs (AMD EPYC), summing to 73 s.", "Together these used 46 vCPU-minutes."]}}